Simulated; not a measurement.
{"material": "amorphous Si₆₅B₃₅ oxynitride with 65% N", "nominal_atomic_percent": {"B": 14.72, "N": 37.66, "O": 20.28, "Si": 27.34}, "how_its_cells_were_made": "The learned potential PET-MAD-S 1.6 cooled 6 melts of about 100 atoms (starting temperature 3900 to 4300 K) at 110 to 120 K/ps, with its pressure corrected to DFT's, to 45% of their starting temperature, and then to 300 K in a few ps. VASP, in r²SCAN+rVV10 without spin, then relaxed each glass's atoms and volume at 0 K. Springs kept the hot anions from pairing. So fast a quench leaves more disorder than a real glass has, and the composition may really crystallise or unmix.", "caution": "Some of these results are doubtful; see the notes after them.", "cell": "Number 6 of 6. One cell's values scatter about the glass's.", "atoms_in_the_cell": {"B": 15, "N": 39, "O": 20, "Si": 28}, "structure": {"method": "A learned potential's quench, last relaxed in r²SCAN+rVV10 by our DFT code.", "cubic_cell_side_angstrom": 10.598, "positions_angstrom": {"B": [[1.9, 0.65, 8.01], [2.64, 5.79, 8.84], [8.68, 2.01, 1.3], [2.81, 8.42, 0.31], [6.15, 1.35, 1.34], [8.48, 1.47, 4.93], [4.03, 0.94, 4.2], [9.39, 6.73, 9.39], [3.65, 2.58, 7.53], [8.27, 0.02, 7.6], [6.26, 6.37, 8.01], [4.84, 5.47, 9.81], [1.66, 10.43, 10.07], [8.41, 5.35, 10.24], [2.69, 4.63, 5.89]], "N": [[1.39, 5.33, 8.21], [8.27, 7.8, 6.28], [1.23, 10.22, 8.68], [4.62, 3.95, 4.19], [7.09, 0.43, 6.9], [7.57, 2.97, 8.03], [5.86, 2.74, 1.86], [9.19, 2.19, 5.72], [9.57, 9.67, 10.28], [2.22, 5.58, 5.0], [7.56, 1.14, 0.93], [5.18, 0.33, 1.22], [3.38, 3.64, 6.48], [0.66, 7.7, 6.29], [3.46, 1.76, 3.17], [2.7, 7.22, 1.17], [2.81, 7.15, 8.27], [8.04, 6.81, 9.97], [9.74, 1.75, 0.33], [3.41, 5.18, 9.88], [5.26, 6.12, 0.43], [6.24, 4.02, 5.96], [7.33, 7.44, 2.1], [1.66, 9.28, 0.35], [5.68, 7.65, 7.64], [5.12, 1.39, 5.08], [1.3, 8.14, 3.58], [2.72, 1.6, 7.78], [5.62, 5.27, 8.65], [9.44, 9.85, 7.39], [6.52, 6.56, 4.97], [3.98, 8.93, 9.96], [6.99, 4.89, 3.24], [9.62, 5.28, 9.48], [7.61, 4.82, 0.66], [3.31, 4.53, 2.13], [5.12, 2.59, 7.71], [5.78, 9.26, 5.3], [10.42, 7.63, 8.82]], "O": [[1.12, 0.55, 3.93], [1.06, 2.37, 1.95], [7.32, 5.77, 7.34], [7.65, 0.65, 4.32], [1.05, 3.56, 10.2], [10.55, 7.5, 1.28], [8.1, 0.63, 8.88], [9.17, 4.77, 6.34], [10.32, 3.11, 7.98], [10.31, 9.92, 2.22], [1.57, 3.31, 4.1], [1.83, 1.08, 10.52], [5.61, 0.43, 9.11], [9.92, 9.51, 4.78], [3.36, 7.85, 5.29], [3.46, 10.33, 4.54], [1.01, 5.61, 2.66], [8.6, 2.93, 2.28], [8.95, 6.33, 4.33], [3.8, 9.48, 7.18]], "Si": [[9.02, 3.25, 7.0], [4.94, 10.3, 10.37], [6.48, 1.52, 8.15], [2.09, 4.69, 3.42], [5.98, 4.93, 4.57], [7.59, 6.51, 3.41], [6.32, 4.06, 7.65], [4.08, 9.26, 5.58], [1.1, 7.01, 7.83], [6.97, 6.52, 0.77], [9.71, 8.65, 6.13], [4.9, 3.03, 5.64], [1.83, 7.33, 5.04], [6.54, 7.94, 6.09], [0.44, 9.69, 3.65], [8.68, 0.52, 10.4], [6.39, 0.27, 5.37], [0.76, 2.21, 0.4], [10.3, 9.34, 8.76], [7.25, 3.83, 1.98], [4.39, 3.2, 2.68], [1.76, 1.89, 3.29], [1.26, 7.12, 2.16], [4.11, 8.29, 8.28], [3.62, 5.76, 0.93], [0.28, 4.27, 8.96], [10.59, 9.06, 0.89], [8.29, 6.08, 5.88]]}}, "density": {"method": "The volume that VASP's r²SCAN+rVV10 gave after the learned potential's quench.", "known_error": "It was 4% from the measured density (root mean square) in 45 oxide glasses and dense films.", "g_per_cm3": 2.53}, "thermal_conductivity": {"method": "Calculated by the harmonic theory of Allen and Feldman, in r²SCAN+rVV10 without spin, by our plane-wave PAW DFT code. That relaxed the cell's atoms again at its volume, to 0.003 eV/Å, and found its force constants by perturbation theory, at 500 eV and Γ. They were interpolated to 4×4×4 wavevectors, with the long-ranged forces of the Born charges. A mode's diffusivity sums its couplings to the others by the heat flux, and we gave that sum's delta function a Gaussian's standard deviation of 1.9 meV, which is four spacings of the lower half of the modes. The modes have Bose–Einstein statistics, and the structure is frozen at every temperature. Anharmonicity, the long free paths of sound waves, any electrons' heat and a film's interfaces are left out.", "known_error": "It usually reads low, and it failed its check on films. For about 55 bulk oxide glasses at room temperature, it gave a median 0.8 of the measured value, and 0.65 to 1.1 for eight in ten. About a quarter of those were measured as diffusivities, which we multiplied by our own heat capacities. For 19 oxide and nitride films the median was 0.8 too, but that range was 0.5 to 1.6, and it predicted the changes between one laboratory's films no better than assuming none. In–Zn and In–Ga–Zn oxides read 0.45 to 0.75, and no oxide of Hf or Zr could be checked. Other temperatures are nearly unchecked, and the cold values can be much lower still, as Si₃N₄'s was at 100 K.", "at_300_k_w_per_m_k": 0.992, "along_x_y_and_z_at_300_k_w_per_m_k": [0.899, 1.09, 0.986], "by_temperature_w_per_m_k": {"100 K": 0.387, "150 K": 0.6, "200 K": 0.767, "250 K": 0.894, "300 K": 0.992, "400 K": 1.13, "500 K": 1.21, "600 K": 1.27}}, "dielectric_response": {"method": "Perturbation theory in r²SCAN+rVV10 by our DFT code, on a shifted 2×2×2 mesh, with the ions' part from the harmonic modes at Γ. One soft mode can dominate that part in a cell.", "known_error": "These weren't themselves checked against measurements. In 356 oxide cells both constants were a median 2% above those of a method in VASP, whose static constant erred by about 25% against measured oxides. That one was 1.6 to 1.8 times too high for five of nine films with much La or Zr, and only 0.4 to 0.6 of the four highest measured constants, those of Nb₂O₅, SrTa₂O₆, LaLuO₃ and a bismuth borate.", "electronic_dielectric_constant": 3.26, "static_dielectric_constant": 6.19, "mean_born_charges_e": {"B": 2.01, "N": -2.18, "O": -1.8, "Si": 3.24}}, "notes_on_the_results": {"caution": ["In this cell, as last relaxed in r²SCAN+rVV10 by our DFT code, boron has only two neighbours within 2 Å at 3 of 15 sites. The learned potential's fast quench often leaves such atoms, which a real glass needn't have. In r²SCAN+rVV10, cells with them typically have a harmonic mode at 1,800 to 2,100 cm⁻¹, which cells without them lack."]}, "run_times": ["r²SCAN+rVV10 relaxation, perturbation theory with a field and Allen–Feldman sums in our DFT code (102 atoms): 321 s on 16 vCPUs (AMD EPYC)."]}